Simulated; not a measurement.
{"formula": "KTeOF3", "space_group": "P2_1", "property": "Bader charges", "method": {"name": "r²SCAN, with Bader's analysis of the density", "program": "our DFT code", "known_error": "In our tests on over 100 crystals, our DFT code's and VASP's mean charges of an element differed by 0.01 e in the median, and by about 0.3 e at most, in perchlorates, where our DFT code's match a calculation with all the electrons."}, "notes": ["A Bader charge is not an oxidation state: in a salt it's usually smaller, and in an alloy it also counts how the atoms share the space.", "Our own script averages the atoms' charges, and gives any maximum of the density on a bond between two like atoms of a non-metal or metalloid to those atoms.", "The values leave out spin–orbit coupling.", "The remaining notes are on the crystal's structure and ground state.", "The gap of a halide in r²SCAN is typically 25 to 35% too narrow, by our tests."], "caution": "The crystal's structure or ground state is in some doubt; see the notes after the results.", "values": {"mean_charges_e": {"K": 0.9, "Te": 2.54, "O": -1.2, "F": -0.75}, "mean_basin_volumes_Å3": {"K": 20.6, "Te": 19.7, "O": 19.4, "F": 16.7}}, "structure": {"cell": {"a": 6.239, "b": 4.731, "c": 7.937, "beta": 100.34}, "sites": [["K", "2a", 0.1469, 0, 0.3308], ["Te", "2a", 0.3478, -0.0466, 0.7997], ["O", "2a", 0.0852, 0.0188, 0.671], ["F", "2a", 0.249, 0.0327, 1.0221], ["F", "2a", 0.286, 0.5725, 0.8617], ["F", "2a", 0.5544, 0.243, 0.3959]], "relaxed_in": "r²SCAN", "starting_structure": "a calculated one from the Materials Project"}, "ground_state": {"method": "r²SCAN", "program": "our DFT code", "energy_above_hull_meV_per_atom": 84, "magnetic_order": "none"}, "notes_on_the_results": {"notes": ["The basins leave out 5% of the cell, where the density is under 0.001 electrons per bohr³.", "The remaining notes are on the crystal's structure and ground state.", "The crystal's relaxation moved far from the starting structure.", "The crystal lies 84 meV per atom above another structure of this formula, a measured one (COD 1536507) in space group P4_2/n."]}, "run_times": {"this_property": ["Our DFT code, r²SCAN single point with Bader charges (12 atoms, 160 k-points): 29 s on 4 vCPUs (AMD EPYC)."]}}